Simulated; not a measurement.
{"formula": "RaYb2F8", "space_group": "C2/m", "property": "effective masses", "method": {"name": "r²SCAN without spin–orbit coupling or phonons, as the bare bands' conductivity masses, averaged over each edge's carriers at 300 K", "program": "The DFT code and BoltzTraP2 26.3.1"}, "notes": ["A carrier's mass is the harmonic mean over directions.", "The distance to the next band is the least at one k-point, among the states within 0.1 eV of the edge.", "A density-of-states mass is that of one band with both spins which would hold as many carriers.", "Spin–orbit coupling on its heavy atoms can change the masses markedly.", "The moments are held in their order, which a real crystal may have lost at 300 K. Another order, even of nearly the same energy, can halve or double a heavy mass.", "Values are capped at 50 mₑ. A heavier mass is only rough, and the interpolation's noise can make it far too light.", "Coordinates of k are in the reciprocal axes of the conventional cell.", "The remaining notes are on the crystal's structure and ground state.", "Nearly all the compounds of Ra from which the hull is built are copies of like elements' compounds, so a missing competing phase is likelier than usual.", "r²SCAN binds trivalent Yb too weakly, by about 0.6 eV for each Yb atom beyond its usual error, and divalent YbCl₂ by 0.4, in our tests against measurement. It also puts Yb's filled 4f levels too high, which narrows the gap of a compound of divalent Yb or closes it.", "Beside the open 4f shell of trivalent Ce, Eu or Yb, the gap in r²SCAN usually opens at the 4f levels, and was 4 to 8 times too narrow in our tests on five oxides.", "With spin–orbit coupling a gap in r²SCAN is usually too narrow, so it needn't be nearer the real one than the gap without.", "r²SCAN can choose the wrong magnetic order, or give one to a crystal that really has none."], "caution": "Some of these results are doubtful; see the notes after them.", "values": {"electron_mass_mₑ": "over 50", "electron_masses_by_direction_mₑ": {"at 4° from a": "over 50", "along b": "over 50", "at 4° from the normal to the ab plane": "over 50"}, "electron_density_of_states_mass_mₑ": 37, "effective_density_of_conduction_states_at_300_K_per_cm3": 5.6e+21, "conduction_bottom_at": "near k = (0.29, 0, 0.12)", "distance_to_the_next_conduction_band_of_its_spin_eV": 0.0, "distance_to_the_conduction_bottom_of_the_other_spin_eV": "over 5", "hole_mass_mₑ": "over 50", "hole_masses_by_direction_mₑ": {"at 16° from the normal to the bc plane": "over 50", "at 16° from c": "over 50", "along b": "over 50"}, "hole_density_of_states_mass_mₑ": 31, "effective_density_of_valence_states_at_300_K_per_cm3": 4.4e+21, "valence_top_at": "Γ", "distance_to_the_next_valence_band_of_its_spin_eV": 0.0, "distance_to_the_valence_top_of_the_other_spin_eV": 0.94}, "structure": {"cell": {"a": 6.926, "b": 10.541, "c": 4.273, "beta": 98.36}, "sites": [["Ra", "2a", 0, 0, 0], ["Yb", "4h", 0, 0.3254, 0.5], ["F", "4g", 0, 0.2678, 0], ["F", "4i", 0.3981, 0, 0.2339], ["F", "8j", 0.1873, 0.1433, 0.5594]], "relaxed_in": "r²SCAN", "starting_structure": "a guess, made by putting other elements into another crystal's structure, with its cell estimated from like compounds, by learned potentials and a fit to DFT's volumes"}, "ground_state": {"method": "r²SCAN", "program": "dft", "energy_above_hull_meV_per_atom": 0, "magnetic_order": "ferromagnetic", "kind_of_order_is_decided_in_this_method": false}, "notes_on_the_results": {"notes": ["The conduction band comes within 0.02 eV of its bottom at Γ too.", "Electrons, whose edge lies at a point near k = (0.29, 0, 0.12): 71 mₑ at 4° from a, 320 along b and 440 at 4° from the normal to the ab plane, with a harmonic mean of 150. Their band comes within 0.02 eV of that edge at Γ, where the gap counts as direct. Their density-of-states mass, that of one band with both spins which would hold as many carriers as all their valleys do, is 36.8 mₑ. At the edge's own wavevector, the next band of its spin lies 0.04 eV higher. Among the states within 0.1 eV of the edge, that vertical distance falls to zero. The other spin's edge lies about 5.42 eV higher.", "Holes, whose edge lies at Γ: 83 mₑ at 16° from the normal to the bc plane, 140 at 16° from c and 280 along b, with a harmonic mean of 130. Their density-of-states mass, that of one band with both spins which would hold as many carriers as all their valleys do, is 31.3 mₑ. At the edge's own wavevector, the next band of its spin lies 0.02 eV lower. Among the states within 0.1 eV of the edge, that vertical distance falls to zero. The other spin's edge lies about 0.94 eV lower.", "HSE06 puts the conduction bottom at zone-boundary point k = (0, 1, 0), so the electrons' masses may differ from these.", "HSE06 puts the valence top at zone-boundary point k = (0, 1, 0.5), so the holes' masses may differ from these.", "The gap of these bands, 1.20 eV, is well under HSE06's, 6.39, so their edges may be other states than the real ones, or have other shapes.", "The remaining notes are on the crystal's structure and ground state.", "The magnetic order is undecided, since the lowest states are too close to rank with confidence."], "on_the_method": {"known_error": "We have no test on magnets or on bands as narrow as its electrons' and holes', whose masses depend strongly on the functional, and whose real carriers often hop as small polarons."}}, "run_times": {"this_property": ["r²SCAN single point with band energies, 5 runs (11 atoms, 288 k-points, spin-polarised): from 62 s (bands at 1 k-point) to 2.0 min (bands at 320 k-points) on 16 vCPUs (Intel Xeon), summing to 7.0 min.", "BoltzTraP2, band interpolation and Boltzmann transport (11 atoms, 8 bands, 109 irreducible k-points): 7 s on 4 vCPUs (AMD EPYC).", "Together these used 1.9 vCPU-hours."]}}